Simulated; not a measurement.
{"formula": "KCaPO4", "space_group": "Pnma", "property": "band gap", "method": {"name": "HSE06, without phonons or spin–orbit coupling, but for the values that name the coupling", "program": "dft"}, "values": {"band_gap_eV": 7.22, "gap_type": "direct", "valence_top_at": "Γ", "conduction_bottom_at": "Γ", "least_direct_gap_eV": 7.22, "band_gap_with_spin_orbit_eV": 7.22}, "structure": {"cell": {"a": 7.079, "b": 5.478, "c": 9.307}, "sites": [["K", "4c", 0.151, 0.25, 0.0848], ["Ca", "4c", 0.001, 0.25, 0.6992], ["P", "4c", 0.2218, 0.25, 0.4194], ["O", "4c", 0.0067, 0.25, 0.4356], ["O", "4c", 0.3103, 0.25, 0.572], ["O", "8d", 0.2157, 0.5184, 0.8366]], "relaxed_in": "r²SCAN", "starting_structure": "a guess, made by putting other elements into another crystal's structure, and relaxing or resizing it with learned potentials"}, "ground_state": {"method": "r²SCAN", "program": "dft", "energy_above_hull_meV_per_atom": 0, "band_gap_eV": 6.14, "magnetic_order": "none"}, "notes_on_the_results": {"notes": ["Spin–orbit coupling doesn't change the gap in r²SCAN on this structure, and so is taken not to change HSE06's."], "on_the_method": {"known_error": "In our tests on 19 crystals other than halides to which it gave over 6 eV, HSE06 missed the measured gap, mostly an edge of absorption, by 0.65 eV on average, and was usually too narrow."}}, "run_times": {"this_property": ["HSE06 single point with band energies (28 atoms, 18 k-points, bands at 5 k-points): 27 s on 16 vCPUs (Intel Xeon).", "r²SCAN+SOC single point with band energies (28 atoms, 36 k-points, with a search for the band edges over many further k-points): 13 s on 16 vCPUs (AMD EPYC).", "Together these used 11 vCPU-minutes.", "Of these, the runs added for a study of the band edges with spin–orbit coupling (methods run: r²SCAN+SOC) used 3.5 vCPU-minutes.", "A calculation may also rest on runs that weren't added for it."]}}